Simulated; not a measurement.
{"property": "how strain changes a hop's barrier", "host": "wurtzite GaN", "formula": "GaN", "defect": "an interstitial Na", "symbol": "Na_i", "method": "Plane-wave PAW DFT, in a supercell of 156 sites with one k-point away from Γ, Gaussian smearing of 0.01 eV and no symmetry, at 0 K and without vibrations, dispersion or spin–orbit coupling. The starts are the lowest form and the highest saddle of the lowest path for long-range travel that a search with elastic bands had found in r²SCAN, without strain and with an older build. r²SCAN relaxed the atoms to 0.005 eV/Å without strain, and to 0.01 at each strain of the series. The saddle, to twice those forces, came from a minimum-mode search that tested its curvature and order once but not its ends, and was mostly followed by relaxations across that mode and our own Newton steps along it. HSE06 and PBEsol each moved the atoms again, without strain. Each method has its own lattice and elastic constants, and its cutoff's middle is 570 eV in r²SCAN, 510 eV in HSE06 and 510 eV in PBEsol. Each relaxed cell was searched for lower electronic states. A strained one starts from the unstrained structure and magnetic order, so another form may come lower under strain. Dipoles come from the stress less the perfect supercell's, averaged over the defect's own symmetry. Charged formation energies have Kumagai and Oba's correction, with r²SCAN's static permittivity and its slope in the strain. Their dipoles take the band edge's own slope, in place of the program's estimated offset. A barrier is a plain difference of energies.", "known_error": "This kind missed its check against measurements. The main methods missed five measured migration volumes, all small, by 93% of their mean size on average. Only one was in a host with a gap, germanium, where r²SCAN has the right sign but over twice the size. No saddle's anisotropy was checked. A migration volume can depend on the supercell's size, mostly in oxides and Ge. In r²SCAN a larger supercell changed 13 of 77 migration volumes by over 10% and 0.5 Å³, with a median of 19% among those. Ten of them were among the 32 in oxides, and two among the five in Ge.", "definitions": "Strain and stress are positive in tension. The conventional cell's a lies along x and its b in the plane of x and y, and tensors are listed as xx, yy, zz, yz, xz and xy. The elastic dipole is minus the formation energy's slope in the strain, with the atoms' chemical potentials fixed. The relaxation volume is that energy's slope in the pressure, where 1 Å³ is 6.24 meV/GPa. It's the crystal's change of volume at a fixed number of sites. An atom's listed neighbours are only its nearest, and may leave out bonds that are over about a tenth longer. A charged defect's values depend on where its electrons go, and have the Fermi level tied to the valence band's top unless they name the conduction band. Where a strain splits either edge, dipoles and slopes take its mean. The barrier is the saddle's energy over the lowest form's, which needn't lie beside it, and leaves out the defect's formation. The migration dipole is the saddle's less the mean over the lowest form's orientations, and a positive migration volume means that pressure raises the barrier. Under biaxial strain the crystal is a film on the named plane with a free face, and under uniaxial stress a bar along the named direction with free sides, both by linear elasticity.", "notes": ["This charge needn't be the stable one at a given Fermi level.", "The series changes the barrier by more than the margin at which the search met another path's top. No such rival was strained, so at the larger strains this needn't be the barrier to travel.", "Without strain, one such path runs only along one line, or any equivalent one, and the search found none as low that spreads further."], "host_crystal": {"space_group": "P6_3mc", "a_b_c_Å": {"r²SCAN": [3.184, 3.184, 5.184], "HSE06": [3.185, 3.185, 5.178], "PBEsol": [3.183, 3.183, 5.185]}, "volume_per_atom_Å3": {"r²SCAN": 11.38, "HSE06": 11.37, "PBEsol": 11.37}, "bulk_modulus_GPa": {"r²SCAN": 196, "HSE06": 199, "PBEsol": 189}, "elastic_constants_in_r²SCAN_GPa": {"C11": 362, "C12": 133, "C13": 94, "C33": 400, "C44": 98, "C66": 115}, "band_gap_eV": {"r²SCAN": 2.37, "HSE06": 3.22, "PBEsol": 1.89}, "gap_under_pressure_meV_per_GPa": {"r²SCAN": 35.7, "HSE06": 38.6, "PBEsol": 34.9}}, "lowest_form": {"charge": 1, "net_spin_μB": 0, "structure_in_r²SCAN": {"point_group_within_0.1_Å": "3m", "in_words": "One Na lies between the sites, with 3 N at 2.13 Å, 3 Ga at 2.27 Å, 3 N at 2.39 Å and 3 Ga at 2.56 to 2.57 Å.", "nearest_atoms_Å": ["Na 0.00 0.00 0.00", "N 1.62 -0.94 1.02", "N -1.62 -0.94 1.02", "N 0.00 1.87 1.02", "Ga 1.76 -1.01 -1.03", "Ga -1.76 -1.01 -1.03", "Ga 0.00 2.03 -1.02", "N 1.58 0.91 -1.55", "N 0.00 -1.82 -1.55", "N -1.58 0.91 -1.55", "Ga 0.00 -1.91 1.71", "Ga -1.65 0.95 1.71", "Ga 1.66 0.96 1.72"]}, "Bader_charges_and_volumes_in_r²SCAN": "Na +0.79 e and 5.4 Å³; the perfect host's Ga +1.67 e and 9.2 Å³; the perfect host's N -1.67 e and 13.6 Å³", "elastic_dipole_eV": {"r²SCAN": [15.7, 15.7, 8.4, 0.0, 0.0, 0.0], "HSE06": [15.3, 15.3, 8.1, 0.0, 0.0, 0.0], "PBEsol": [15.4, 15.4, 8.2, 0.0, 0.0, 0.0]}, "relaxation_volume_Å3": {"r²SCAN": 10.8, "HSE06": 10.4, "PBEsol": 11.0}, "relaxation_volume_with_the_Fermi_level_at_the_conduction_band_Å3": {"r²SCAN": 16.5, "HSE06": 16.5, "PBEsol": 16.6}}, "saddle": {"charge": 1, "net_spin_μB": 0, "structure_in_r²SCAN": {"point_group_within_0.1_Å": "3m", "in_words": "One Na lies between the sites, with 3 N at 1.99 Å and 3 Ga at 2.19 to 2.20 Å. The host's other largest moves are Ga by 0.32 Å, Ga by 0.32 Å and Ga by 0.32 Å.", "nearest_atoms_Å": ["Na 0.00 0.00 0.00", "N 0.00 -1.97 -0.27", "N 1.71 0.98 -0.27", "N -1.71 0.99 -0.26", "Ga 0.00 2.15 0.42", "Ga 1.87 -1.08 0.41", "Ga -1.87 -1.08 0.41"]}, "Bader_charges_and_volumes_in_r²SCAN": "Na +0.77 e and 5.7 Å³", "elastic_dipole_eV": {"r²SCAN": [25.5, 25.5, 6.4, 0.0, 0.0, 0.0], "HSE06": [25.1, 25.1, 6.1, 0.0, 0.0, 0.0], "PBEsol": [24.8, 24.8, 6.3, 0.0, 0.0, 0.0]}, "relaxation_volume_Å3": {"r²SCAN": 15.6, "HSE06": 15.1, "PBEsol": 15.9}, "relaxation_volume_with_the_Fermi_level_at_the_conduction_band_Å3": {"r²SCAN": 21.3, "HSE06": 21.2, "PBEsol": 21.5}}, "hop": {"largest_moves_between_its_ends": "Na by (0.0, 0.0, 2.6) Å", "barrier_eV": {"r²SCAN": 2.46, "HSE06": 2.47, "PBEsol": 2.33}, "migration_dipole_eV": {"r²SCAN": [9.8, 9.8, -2.0, 0.0, 0.0, 0.0], "HSE06": [9.8, 9.8, -2.1, 0.0, 0.0, 0.0], "PBEsol": [9.5, 9.5, -1.9, 0.0, 0.0, 0.0]}, "migration_volume_Å3": {"r²SCAN": 4.8, "HSE06": 4.7, "PBEsol": 4.8}, "slopes_of_the_barrier": {"meV_per_%_of_biaxial_strain": {"(0 0 1)": {"r²SCAN": -206, "HSE06": -206, "PBEsol": -198}}, "meV_per_%_of_strain_under_uniaxial_stress": {"[1 0 0]": {"r²SCAN": -69, "HSE06": -70, "PBEsol": -67}}}, "classical_rates_with_an_assumed_prefactor_of_1e13_per_s": {"at_400_°C": {"log10_of_hops_per_s": {"r²SCAN": -5.4, "HSE06": -5.5, "PBEsol": -4.4}, "factor_at_1_GPa_of_pressure": {"r²SCAN": 0.6, "HSE06": 0.6, "PBEsol": 0.59}, "range_of_the_methods_in_decades": 1.1}, "at_1000_°C": {"log10_of_hops_per_s": {"r²SCAN": 3.3, "HSE06": 3.2, "PBEsol": 3.8}, "factor_at_1_GPa_of_pressure": {"r²SCAN": 0.76, "HSE06": 0.77, "PBEsol": 0.76}, "range_of_the_methods_in_decades": 0.6}}}, "agreement_of_the_methods": "Each of the defect's volumes and slopes has 3 methods. Of the 7 that aren't close to zero, they agree on every sign, and their range is a median 4% of the largest size.", "series_in_r²SCAN": {"hydrostatic_pressure": {"volume_change_%": [-1.5, 0.0, 1.5], "pressure_GPa": [3.05, 0.0, -2.84], "lowest_form": {"mean_distance_from_Na_to_its_3_nearest_N_Å": [2.123, 2.132, 2.141]}, "saddle": {"mean_distance_from_Na_to_its_3_nearest_N_Å": [1.98, 1.99, 2.0]}, "barrier_eV": [2.546, 2.457, 2.37]}, "biaxial_strain_on_(0 0 1)": {"strain_%": [-2.0, -1.0, 0.0, 1.0, 2.0], "stress_GPa": [-9.67, -4.67, 0.0, 4.32, 8.31], "volume_change_per_unit_strain": 1.53, "lowest_form": {"mean_distance_from_Na_to_its_3_nearest_N_Å": [2.103, 2.117, 2.132, 2.147, 2.162]}, "saddle": {"mean_distance_from_Na_to_its_3_nearest_N_Å": [1.958, 1.974, 1.99, 2.006, 2.023]}, "barrier_eV": [2.884, 2.667, 2.457, 2.256, 2.063]}, "uniaxial_stress_along_[1 0 0]": {"strain_%": [-1.0, 0.0, 1.0], "stress_GPa": [-3.1, 0.0, 2.98], "volume_change_per_unit_strain": 0.52, "lowest_form": {"mean_distance_from_Na_to_its_3_nearest_N_Å": [2.127, 2.132, 2.137]}, "saddle": {"mean_distance_from_Na_to_its_3_nearest_N_Å": [1.985, 1.99, 1.996]}, "barrier_eV": [2.526, 2.457, 2.387]}}, "run_times": ["r²SCAN relaxation and search for lower states of the perfect supercell, in the DFT code (156 atoms): 181 s on 8 vCPUs (AMD EPYC).", "r²SCAN relaxation and search for lower states, in the DFT code (157 atoms): 118 s on 8 vCPUs (AMD EPYC).", "r²SCAN relaxations and searches for lower states under strain of the perfect supercell, in the DFT code, 3 runs (156 atoms): 207 to 513 s each on 8 vCPUs (AMD EPYC).", "r²SCAN relaxations and searches for lower states under strain, in the DFT code (157 atoms): 788 s on 8 vCPUs (AMD EPYC).", "r²SCAN saddle search and search for lower states, in the DFT code (157 atoms): 473 s on 8 vCPUs (AMD EPYC).", "r²SCAN saddle searches and searches for lower states under strain, in the DFT code (157 atoms): 847 s on 8 vCPUs (AMD EPYC).", "HSE06 relaxation and search for lower states of the perfect supercell, in the DFT code (156 atoms): 30 s on one H200.", "HSE06 relaxation and search for lower states, in the DFT code (157 atoms): 32 s on one H200.", "HSE06 saddle search and search for lower states, in the DFT code (157 atoms): 37 s on one H200.", "PBEsol relaxation and search for lower states of the perfect supercell, in the DFT code (156 atoms): 77 s on 8 vCPUs (AMD EPYC).", "PBEsol relaxation and search for lower states, in the DFT code (157 atoms): 94 s on 8 vCPUs (AMD EPYC).", "PBEsol saddle search and search for lower states, in the DFT code (157 atoms): 95 s on 8 vCPUs (AMD EPYC)."]}